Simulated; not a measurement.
{"formula": "LaVN3", "space_group": "P1", "property": "orbital make-up of the electronic states", "method": {"name": "r²SCAN, with Löwdin's projections of the states", "program": "our DFT code", "known_error": "In our tests on 61 crystals, our DFT code and VASP agreed within 0.05 eV on a centre and 1 point on a share nine times in ten, but another choice of orbitals often changes a share by 10 to 60% of itself, and typically moves a centre by 0.1 eV, or by 0.3 for an early metal's d and 0.7 for a metal's p."}, "notes": ["Our DFT code projects the states on free atoms' orbitals, made orthogonal by Löwdin's method, and our own script averages over energy, so counts and shares are approximate.", "A shell's centre is the mean energy of the middle 80% of its filled states, over all its element's atoms, and its marks are the means around their 10% and 90% points. Its count includes its share of the bonds, so a formally empty shell has one too.", "What a shell has below the lowest energy that is counted, as in the 2s bands of N, O and F, is left out, so its count can be short.", "Energies are from the valence-band top, and states are counted down to −12 eV. A shell may have gaps between its marks, so its centre is a mean and needn't be a level. Weight in a distant band can pull a mark far out, and the centre too.", "The shares of the highest filled and the lowest empty state are means over any states that are degenerate with them. Those within 0.3 eV can differ, since a flatter band nearby can outweigh that state.", "The rest of the states lies in shells that aren't named, such as most elements' outer s, or in no orbital, as between the atoms. Most metals' empty p shells aren't projected on, so their neighbours' counts and shares take in part of that weight.", "The d shell of La is wide enough to take in part of the neighbours' states, so its weight in the filled states can be too high.", "The f shell of La is empty in the free atom, so its count is mixed in from other states, and its weight in the filled states depends much on the projection.", "r²SCAN puts the empty f levels of La too low, so their share of the lowest empty states can be too high."], "structure": {"cell": {"a": 3.616, "b": 5.977, "c": 6.25, "alpha": 106.29, "beta": 96, "gamma": 91}, "sites": [["La", "1a", 0, 0, 0], ["La", "1a", 0.0647, 0.5448, 0.4575], ["V", "1a", 0.5254, 0.5002, 0.9764], ["V", "1a", 0.5897, 0.0312, 0.479], ["N", "1a", -0.0029, 0.4365, 0.036], ["N", "1a", 0.1209, 0.048, 0.6126], ["N", "1a", 0.4158, 0.1611, 0.7761], ["N", "1a", 0.5198, 0.6774, 0.8028], ["N", "1a", 0.5505, 0.7415, 0.2881], ["N", "1a", 0.5533, 0.2165, 0.3125]], "relaxed_in": "r²SCAN", "starting_structure": "a calculated one from the Materials Project"}, "values": {"filled_shells": {"La 5d": {"electrons_per_atom": 1.3, "centre_eV": -3.32, "lower_mark_eV": -5.6, "upper_mark_eV": -1.2}, "La 4f": {"electrons_per_atom": 0.2, "centre_eV": -2.24, "lower_mark_eV": -4.4, "upper_mark_eV": -0.7}, "V 3d": {"electrons_per_atom": 3.2, "centre_eV": -3.41, "lower_mark_eV": -5.5, "upper_mark_eV": -1.4}, "N 2p": {"electrons_per_atom": 3.9, "centre_eV": -3.32, "lower_mark_eV": -6.0, "upper_mark_eV": -1.1}}, "shares_within_0.3_eV_of_the_valence_band_top_percent": {"N 2p": 80, "La 5d": 7, "V 3d": 6, "La 4f": 2, "the rest": 5}, "shares_within_0.3_eV_of_the_conduction_band_bottom_percent": {"V 3d": 73, "N 2p": 16, "La 5d": 7, "La 4f": 3, "the rest": 2}, "shares_of_the_highest_filled_state_percent": {"N 2p": 85, "La 5d": 4, "V 3d": 4, "La 4f": 1, "the rest": 6}, "shares_of_the_lowest_empty_state_percent": {"V 3d": 82, "N 2p": 8, "La 5d": 7, "La 4f": 2, "the rest": 1}}, "ground_state": {"method": "r²SCAN", "program": "our DFT code", "energy_above_hull_meV_per_atom": 52, "magnetic_order": "none"}, "notes_on_the_results": {"notes": ["The remaining notes are on the crystal's structure and ground state.", "At its size, the gap in r²SCAN is typically 20 to 40% too narrow, by our tests, and can be under half the real one."]}, "run_times": {"this_property": ["Our DFT code, r²SCAN single point with density of states (10 atoms, 200 k-points, 1,600-point k-mesh for the density of states): 62 s on 16 vCPUs (AMD EPYC)."]}}